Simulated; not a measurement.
{"series": "The ions of MoO(OMe)ₙ, in the gas", "what_changes": "the number of OMe ligands, n", "about": "These values are gathered from the members' own records, and the series may have further members that aren't given here. A pair of members is compared in the methods that have both. The methods disagree on it if two put it in opposite orders, each by more than any stated margin, and it's otherwise too close to tell if one is within that margin. Signs are counted likewise. A percentage is null where the mean size is within the margin. Agreement between methods doesn't show that they're right.", "quantities": [{"quantity": "the vertical ionisation energy, in eV", "methods_and_checks": ["Single points in PySCF, in a triple-zeta basis with diffuse functions (quadruple zeta for CCSD(T)), on ωB97X-D3(BJ) structures, with a shared spin–orbit shift and, unless the value is vertical, zero-point energy. A member may never have been made. The check that follows covers only the members that are marked as within it. On 24 measured vertical ionisation energies of transition metals' compounds (d⁰ and d¹⁰ halides and oxides, metallocenes and two carbonyls), ωB97M-V is off by a mean of 0.22 eV (2.3%), which passes the limit of 5% that was set beforehand, as do its trends."], "members": [{"member": "MoO", "note": "In the reference determinant of B2GP-PLYP-D3(BJ), MoO⁺ at the neutral's structure is a mixture of spins (⟨S²⟩ is 4.06, against 3.75 for a pure quartet), which makes B2GP-PLYP-D3(BJ) less sure.", "ωB97M-V": 7.65, "PBE0-D3(BJ)": 7.73, "r²SCAN-D4": 7.72, "B2GP-PLYP-D3(BJ)": 7.6, "CCSD(T)": 7.46}, {"member": "MoO(OMe)", "ωB97M-V": 7.76, "PBE0-D3(BJ)": 7.84, "r²SCAN-D4": 7.89, "B2GP-PLYP-D3(BJ)": 7.66, "CCSD(T)": 7.81}, {"member": "MoO(OMe)2", "note": "The methods disagree on the spin of MoO(OMe)2: the triplet is lower in PBE0-D3(BJ) and r²SCAN-D4, by up to 0.10 eV. The relaxed MoO(OMe)2 is taken as the singlet in every method.", "ωB97M-V": 7.44, "PBE0-D3(BJ)": 7.13, "r²SCAN-D4": 6.91, "B2GP-PLYP-D3(BJ)": 7.11, "CCSD(T)": 7.26}], "agreement": {"margin": 0.05, "all methods": {"on_each_member's_sign": {"agree": 3, "disagree": 0}, "on_each_pair's_order": {"agree": 3, "disagree": 0}}, "PBE0-D3(BJ) against ωB97M-V": {"on_each_member's_sign": {"agree": 3, "disagree": 0}, "on_each_pair's_order": {"agree": 3, "disagree": 0}, "mean_difference": -0.05, "mean_absolute_difference_as_percent_of_the_mean_size": 2.1, "mean_absolute_difference_in_changes_between_members_as_percent_of_their_mean_size": 121.9}, "r²SCAN-D4 against ωB97M-V": {"on_each_member's_sign": {"agree": 3, "disagree": 0}, "on_each_pair's_order": {"agree": 3, "disagree": 0}, "mean_difference": -0.11, "mean_absolute_difference_as_percent_of_the_mean_size": 3.2, "mean_absolute_difference_in_changes_between_members_as_percent_of_their_mean_size": 206.3}, "B2GP-PLYP-D3(BJ) against ωB97M-V": {"on_each_member's_sign": {"agree": 3, "disagree": 0}, "on_each_pair's_order": {"agree": 3, "disagree": 0}, "mean_difference": -0.16, "mean_absolute_difference_as_percent_of_the_mean_size": 2.1, "mean_absolute_difference_in_changes_between_members_as_percent_of_their_mean_size": 87.5}, "CCSD(T) against ωB97M-V": {"on_each_member's_sign": {"agree": 3, "disagree": 0}, "on_each_pair's_order": {"agree": 3, "disagree": 0}, "mean_difference": -0.107, "mean_absolute_difference_as_percent_of_the_mean_size": 1.8, "mean_absolute_difference_in_changes_between_members_as_percent_of_their_mean_size": 75.0}}}, {"quantity": "the adiabatic ionisation energy, in eV", "methods_and_checks": ["Single points in PySCF, in a triple-zeta basis with diffuse functions (quadruple zeta for CCSD(T)), on ωB97X-D3(BJ) structures, with a shared spin–orbit shift and, unless the value is vertical, zero-point energy. A member may never have been made. Each ion has the lowest form that any start reached. Other isomers weren't searched for, and may lie lower. The check that follows covers only the members that are marked as within it. On 23 measured adiabatic ionisation energies of transition metals' compounds (small oxides, carbonyls, Cp compounds and three monofluorides), ωB97M-V is off by a mean of 0.22 eV (2.9%), which passes the limit of 5% that was set beforehand, as do its trends."], "members": [{"member": "MoO", "note": "It's within the check. The methods disagree on the spin of MoO⁺: the doublet is lower in ωB97M-V, by up to 0.10 eV. The relaxed MoO⁺ is taken as the quartet in every method.", "ωB97M-V": 7.53, "PBE0-D3(BJ)": 7.63, "r²SCAN-D4": 7.67, "B2GP-PLYP-D3(BJ)": 7.39, "CCSD(T)": 7.41}, {"member": "MoO(OMe)", "ωB97M-V": 7.61, "PBE0-D3(BJ)": 7.71, "r²SCAN-D4": 7.75, "B2GP-PLYP-D3(BJ)": 7.56, "CCSD(T)": 7.72}, {"member": "MoO(OMe)2", "note": "The methods disagree on the spin of MoO(OMe)2: the triplet is lower in PBE0-D3(BJ) and r²SCAN-D4, by up to 0.10 eV. The relaxed MoO(OMe)2 is taken as the singlet in every method.", "ωB97M-V": 7.31, "PBE0-D3(BJ)": 7.03, "r²SCAN-D4": 6.84, "B2GP-PLYP-D3(BJ)": 7.01, "CCSD(T)": 7.19}], "agreement": {"margin": 0.05, "all methods": {"on_each_member's_sign": {"agree": 3, "disagree": 0}, "on_each_pair's_order": {"agree": 3, "disagree": 0}}, "PBE0-D3(BJ) against ωB97M-V": {"on_each_member's_sign": {"agree": 3, "disagree": 0}, "on_each_pair's_order": {"agree": 3, "disagree": 0}, "mean_difference": -0.0267, "mean_absolute_difference_as_percent_of_the_mean_size": 2.1, "mean_absolute_difference_in_changes_between_members_as_percent_of_their_mean_size": 126.7}, "r²SCAN-D4 against ωB97M-V": {"on_each_member's_sign": {"agree": 3, "disagree": 0}, "on_each_pair's_order": {"agree": 3, "disagree": 0}, "mean_difference": -0.0633, "mean_absolute_difference_as_percent_of_the_mean_size": 3.3, "mean_absolute_difference_in_changes_between_members_as_percent_of_their_mean_size": 203.3}, "B2GP-PLYP-D3(BJ) against ωB97M-V": {"on_each_member's_sign": {"agree": 3, "disagree": 0}, "on_each_pair's_order": {"agree": 3, "disagree": 0}, "mean_difference": -0.163, "mean_absolute_difference_as_percent_of_the_mean_size": 2.2, "mean_absolute_difference_in_changes_between_members_as_percent_of_their_mean_size": 83.3}, "CCSD(T) against ωB97M-V": {"on_each_member's_sign": {"agree": 3, "disagree": 0}, "on_each_pair's_order": {"agree": 3, "disagree": 0}, "mean_difference": -0.0433, "mean_absolute_difference_as_percent_of_the_mean_size": 1.6, "mean_absolute_difference_in_changes_between_members_as_percent_of_their_mean_size": 76.7}}}, {"quantity": "the adiabatic electron affinity, in eV", "methods_and_checks": ["Single points in PySCF, in a triple-zeta basis with diffuse functions (quadruple zeta for CCSD(T)), on ωB97X-D3(BJ) structures, with a shared spin–orbit shift and, unless the value is vertical, zero-point energy. A member may never have been made. Each ion has the lowest form that any start reached. Other isomers weren't searched for, and may lie lower. The check that follows covers only the members that are marked as within it. On 36 measured adiabatic electron affinities of transition metals' compounds (mostly oxides and carbonyls, with only two halides), ωB97M-V is off by a mean of 0.20 eV (9.8%), which passes the limit of 12% that was set beforehand, as do its trends."], "members": [{"member": "MoO", "note": "It's within the check. The methods disagree on the spin of MoO⁻: the sextet is lower in PBE0-D3(BJ) and r²SCAN-D4, by up to 0.23 eV. The relaxed MoO⁻ is taken as the quartet in every method.", "ωB97M-V": 1.18, "PBE0-D3(BJ)": 0.92, "r²SCAN-D4": 0.88, "B2GP-PLYP-D3(BJ)": 1.05, "CCSD(T)": 1.24}, {"member": "MoO(OMe)", "ωB97M-V": 1.05, "PBE0-D3(BJ)": 0.79, "r²SCAN-D4": 0.73, "B2GP-PLYP-D3(BJ)": 0.94, "CCSD(T)": 1.03}, {"member": "MoO(OMe)2", "note": "The methods disagree on the spin of MoO(OMe)2: the triplet is lower in PBE0-D3(BJ) and r²SCAN-D4, by up to 0.10 eV. The relaxed MoO(OMe)2 is taken as the singlet in every method.", "ωB97M-V": 1.06, "PBE0-D3(BJ)": 1.07, "r²SCAN-D4": 1.04, "B2GP-PLYP-D3(BJ)": 0.91, "CCSD(T)": 1.02}], "agreement": {"margin": 0.05, "all methods": {"on_each_member's_sign": {"agree": 3, "disagree": 0}, "on_each_pair's_order": {"agree": 1, "disagree": 1, "too_close_to_tell": 1}}, "PBE0-D3(BJ) against ωB97M-V": {"on_each_member's_sign": {"agree": 3, "disagree": 0}, "on_each_pair's_order": {"agree": 1, "disagree": 1, "too_close_to_tell": 1}, "mean_difference": -0.17, "mean_absolute_difference_as_percent_of_the_mean_size": 16.1, "mean_absolute_difference_in_changes_between_members_as_percent_of_their_mean_size": 207.7}, "r²SCAN-D4 against ωB97M-V": {"on_each_member's_sign": {"agree": 3, "disagree": 0}, "on_each_pair's_order": {"agree": 1, "disagree": 1, "too_close_to_tell": 1}, "mean_difference": -0.213, "mean_absolute_difference_as_percent_of_the_mean_size": 19.5, "mean_absolute_difference_in_changes_between_members_as_percent_of_their_mean_size": 230.8}, "B2GP-PLYP-D3(BJ) against ωB97M-V": {"on_each_member's_sign": {"agree": 3, "disagree": 0}, "on_each_pair's_order": {"agree": 2, "disagree": 0, "too_close_to_tell": 1}, "mean_difference": -0.13, "mean_absolute_difference_as_percent_of_the_mean_size": 11.9, "mean_absolute_difference_in_changes_between_members_as_percent_of_their_mean_size": 30.8}, "CCSD(T) against ωB97M-V": {"on_each_member's_sign": {"agree": 3, "disagree": 0}, "on_each_pair's_order": {"agree": 2, "disagree": 0, "too_close_to_tell": 1}, "mean_difference": 0.0, "mean_absolute_difference_as_percent_of_the_mean_size": 3.6, "mean_absolute_difference_in_changes_between_members_as_percent_of_their_mean_size": 76.9}}}, {"quantity": "the peak of the total cross section for ionisation by electrons, in Å²", "methods_and_checks": ["The binary-encounter-Bethe (BEB) model, on PySCF's Hartree–Fock orbitals with its threshold moved to DFT's ionisation energy, or on G₀W₀'s levels from ωB97X-D3(BJ). Both have core potentials beyond Ne. On 1 measured peak cross section of a transition metal's compound, BEB on Hartree–Fock's levels is off by 0.30 Å² (2.0%), but that is too few to judge."], "members": [{"member": "MoO", "BEB on Hartree–Fock's levels": 6.78, "BEB on G₀W₀'s levels": 7.77}, {"member": "MoO(OMe)", "BEB on Hartree–Fock's levels": 10.0, "BEB on G₀W₀'s levels": 11.8}, {"member": "MoO(OMe)2", "note": "The methods disagree on the spin of MoO(OMe)2: the triplet is lower in PBE0-D3(BJ) and r²SCAN-D4, by up to 0.10 eV. The relaxed MoO(OMe)2 is taken as the singlet in every method.", "BEB on Hartree–Fock's levels": 14.3, "BEB on G₀W₀'s levels": 16.6}], "agreement": {"BEB on G₀W₀'s levels against BEB on Hartree–Fock's levels": {"on_each_member's_sign": {"agree": 3, "disagree": 0}, "on_each_pair's_order": {"agree": 3, "disagree": 0}, "mean_difference": 1.7, "mean_absolute_difference_as_percent_of_the_mean_size": 16.4, "mean_absolute_difference_in_changes_between_members_as_percent_of_their_mean_size": 17.4}}}, {"quantity": "the mean static electronic polarisability, in Å³", "methods_and_checks": ["ωB97M-V without its VV10 term, in PySCF, with all electrons in x2c-TZVPPall and diffuse functions. The polarisability is the electronic part alone, from the dipole in small static fields. The check that follows covers only the members that are marked as within it. On 16 measured polarisabilities (of hydrides, halides, three metallocenes and OsO4), ωB97M-V is off by a mean of 0.31 Å³ (3.6%), which passes the limit of 6% that was set beforehand, as do its trends."], "members": [{"member": "MoO", "ωB97M-V": 10.3}, {"member": "MoO(OMe)", "ωB97M-V": 10.3}, {"member": "MoO(OMe)2", "note": "The methods disagree on the spin of MoO(OMe)2: the triplet is lower in PBE0-D3(BJ) and r²SCAN-D4, by up to 0.10 eV. The relaxed MoO(OMe)2 is taken as the singlet in every method.", "ωB97M-V": 12.6}]}]}